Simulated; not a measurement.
{"formula": "La2CePt3Sn3", "space_group": "Amm2", "property": "relaxed structure and formation energy", "method": {"name": "r²SCAN", "program": "our DFT code", "known_error": "On alloys and other crystals with few anions or none in our tests, it missed measured formation enthalpies by 0.05 eV per atom and volumes by 1.5% on average. Its competing phases and elements may have used any of our builds. Put on one zero, their energies agreed within 0.13 meV per atom in nine of ten, but about one magnetic run in fifty ended in another state."}, "notes": ["A learned potential took the relaxation's first steps, and DFT finished it. No distortion of lower symmetry was looked for, except any that an order of spins or orbitals brings, so the crystal may be unstable against one.", "The values with spin–orbit coupling rest on a further run, with no atom moved and the spins started along c. All the others leave it out. In our tests on six compounds, our DFT code and VASP differed by 0.01 eV per atom on average in the coupling's effect on the formation energy.", "The hull is built from a list of measured and predicted phases of these elements, in the same method. Most of those were relaxed by a learned potential and then loosely by DFT, which in a few left the potential's cell as it was.", "In our tests the cohesive energies of 22 transition metals missed by 0.4 eV per atom on average, and a compound carries its elements' errors in proportion.", "The states at the Fermi level are averaged over about 0.1 eV.", "A label such as Pt1 counts that element's sites, in the structure's order.", "The formation energy is relative to double hcp La, fcc Ce, fcc Pt and grey Sn.", "Our list of phases has no other structure of this formula, so none was compared.", "r²SCAN leaves the 4f electron of trivalent Ce at the Fermi level, which can make an insulator a metal. A partly filled 4f shell has several states in r²SCAN, and a calculation can end in one that is up to 0.1 eV per atom above the lowest. r²SCAN puts grey tin, the reference for Sn, about 0.1 eV per atom too far below white tin, the metal (against the real difference in Mehl et al., arXiv:2010.07168). So a metal's formation energy can be about 0.1 eV too high for each Sn atom, as our fit to measured intermetallics also finds, with a wide scatter. That changes its energy above the hull only where elemental Sn is a competing phase.", "r²SCAN can give a metal moments that are too large, or that the real one lacks, and can choose the wrong order.", "The moment on Ce is the spin alone, without the orbital moment, which opposes the spin and is usually larger."], "caution": "Some of these results are doubtful; see the notes after them.", "values": {"formation_energy_eV_per_atom": -1.139, "energy_above_hull_meV_per_atom": 6, "cohesive_energy_eV_per_atom": 5.43, "band_gap_eV": 0.0, "states_at_fermi_level_per_eV_per_atom": 0.27, "unenhanced_sommerfeld_coefficient_mJ_per_K2_per_mol_of_atoms": 0.64, "density_g_per_cm3": 10.58, "volume_Å3_per_atom": 23.7, "magnetic_order": "ferromagnetic", "kind_of_order_is_decided_in_this_method": false, "net_moment_μB_per_formula_unit": 1.08, "formation_energy_with_spin_orbit_eV_per_atom": -1.125, "band_gap_with_spin_orbit_eV": 0.0, "states_at_fermi_level_with_spin_orbit_per_eV_per_atom": 0.3, "dimensions_of_bonding": 3, "is_polar": true, "nearest_neighbours_Å": {"Pt–Sn": 2.82, "Ce–Pt": 3.09, "La–Pt": 3.13}, "neighbours": {"La": "5 Pt (4 at 3.13 and 1 at 3.18 Å), 6 Sn (2 at 3.33 and 4 at 3.48 Å), 2 Ce at 3.99 and 4.00 Å and 2 La at 4.00 Å", "Ce": "5 Pt (4 at 3.09 and 1 at 3.20 Å), 6 Sn (2 at 3.31 and 4 at 3.47 Å) and 4 La (2 at 3.99 and 2 at 4.00 Å)", "Pt1": "6 Sn (4 at 2.82 and 2 at 2.84 Å), 2 La at 3.18 Å and 1 Ce at 3.20 Å", "Pt2": "3 Sn (2 at 2.92 and 1 at 2.98 Å), 2 Ce at 3.09 Å and 4 La at 3.13 Å", "Sn1": "4 Pt (2 at 2.84 and 2 at 2.92 Å), 2 Sn at 3.31 Å, 2 Ce at 3.31 Å and 4 La at 3.48 Å", "Sn2": "4 Pt (2 at 2.82, 1 at 2.92 and 1 at 2.98 Å), 2 Sn at 3.27 and 3.31 Å, 4 La (2 at 3.33 and 2 at 3.48 Å) and 2 Ce at 3.47 Å"}, "lowest_mixture_of_other_formulas": [{"formula": "LaPtSn", "space_group": "P-62m", "share_of_atoms": 0.667, "formation_energy_eV_per_atom": -1.159, "structure_is_from": "the Materials Project"}, {"formula": "CePtSn", "space_group": "P-62m", "share_of_atoms": 0.333, "formation_energy_eV_per_atom": -1.117, "structure_is_from": "the Materials Project"}], "energy_above_that_mixture_meV_per_atom": 6}, "structure": {"cell": {"a": 4.184, "b": 13.285, "c": 7.676}, "sites": [["La", "4d", 0, 0.2074, 0], ["Ce", "2a", 0, 0, 0.3762], ["Pt", "2a", 0, 0, 0.7928], ["Pt", "4e", 0.5, 0.1645, 0.2941], ["Sn", "2b", 0.5, 0, 0.0422], ["Sn", "4e", 0.5, 0.1232, 0.6677]], "relaxed_in": "r²SCAN", "before_relaxation": {"source": "a calculated one from the Open Quantum Materials Database", "space_group": "Amm2", "cell": {"a": 4.19, "b": 13.376, "c": 7.723}, "sites": [["La", "4d", 0, 0.2074, 0], ["Ce", "2a", 0, 0, 0.3792], ["Pt", "2a", 0, 0, 0.7929], ["Pt", "4e", 0.5, 0.1688, 0.2904], ["Sn", "2b", 0.5, 0, 0.0413], ["Sn", "4e", 0.5, 0.1234, 0.6676]]}}, "notes_on_the_results": {"notes": ["The magnetic order is undecided, since the lowest states are too close to rank with confidence.", "Its electrons could fill whole bands, but these overlap the next by at least 1.03 eV."]}, "run_times": {"relaxation_and_ground_state": ["The learned potential PET-MAD, first guess at the structure, which DFT may not use (9 atoms): 10 s on 4 vCPUs (AMD EPYC).", "Our DFT code, r²SCAN single point, 2 runs (9 atoms): 15 s (144 k-points, light settings) and 29 s (54 k-points, spin-polarised) on 4 vCPUs (Intel Xeon).", "Our DFT code, r²SCAN relaxation, 2 runs (9 atoms, spin-polarised): 4.2 min (180 k-points, 7 steps) and 4.8 min (420 k-points, 4 steps) on 16 vCPUs (Intel Xeon).", "Our DFT code, r²SCAN relaxation (36 atoms, 144 k-points, spin-polarised, 4 steps): 95 min on 32 vCPUs (Intel Xeon).", "Our DFT code, r²SCAN single point, 2 runs (9 atoms, spin-polarised, light settings): 84 s (144 k-points) and 5.3 min (192 k-points) on 4 vCPUs (Intel Xeon).", "Our DFT code, r²SCAN single point, 11 runs (spin-polarised): from 49 s (18 atoms, 72 k-points, light settings) to 68 min (36 atoms, 144 k-points) on 16 vCPUs (Intel Xeon), summing to 2.2 h.", "Our DFT code, r²SCAN single point (36 atoms, 80 k-points, spin-polarised, light settings): 26 min on 32 vCPUs (Intel Xeon).", "Our DFT code, r²SCAN relaxation, with its SCF unconverged (36 atoms, 144 k-points, spin-polarised): 41 min on 16 vCPUs (Intel Xeon).", "Our DFT code, r²SCAN single point with band energies, 2 runs (9 atoms, 576 k-points, bands at 176 k-points, spin-polarised): 4.4 to 12 min each on 16 vCPUs (Intel Xeon).", "Our DFT code, r²SCAN single point with density of states (9 atoms, 96 k-points, 768-point k-mesh for the density of states, spin-polarised): 3.2 min on 16 vCPUs (Intel Xeon).", "Our DFT code, r²SCAN+SOC single point with density of states (9 atoms, 96 k-points, 768-point k-mesh for the density of states): 29 min on 16 vCPUs (Intel Xeon).", "Together these used 126 vCPU-hours."]}}